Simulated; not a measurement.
{"formula": "Th3SnC", "space_group": "Cmcm", "property": "relaxed structure and formation energy", "method": {"name": "r²SCAN", "program": "our DFT code", "known_error": "On alloys and other crystals with few anions or none in our tests, it missed measured formation enthalpies by 0.05 eV per atom and volumes by 1.5% on average. Its competing phases and elements may have used any of our builds. Put on one zero, their energies agreed within 0.13 meV per atom in nine of ten, but about one magnetic run in fifty ended in another state."}, "notes": ["A learned potential took the relaxation's first steps, and DFT finished it. No distortion of lower symmetry was looked for, except any that an order of spins or orbitals brings, so the crystal may be unstable against one.", "The values with spin–orbit coupling rest on a further run, with no atom moved. All the others leave it out. In our tests on ThN and ThTe, the coupling raised the formation energy by 0.01 eV per atom in our DFT code, but by 0.06 and 0.03 in VASP.", "The hull is built from a list of measured and predicted phases of these elements, in the same method. Most of those were relaxed by a learned potential and then loosely by DFT, which in a few left the potential's cell as it was.", "In our tests the cohesive energies of Th to Cm missed by up to 1 eV per atom.", "The states at the Fermi level are averaged over about 0.1 eV.", "A label such as Th1 counts that element's sites, in the structure's order.", "Our list of phases has no other structure of this formula, so none was compared.", "r²SCAN puts grey tin, the reference for Sn, about 0.1 eV per atom too far below white tin, the metal (against the real difference in Mehl et al., arXiv:2010.07168). So a metal's formation energy can be about 0.1 eV too high for each Sn atom, as our fit to measured intermetallics also finds, with a wide scatter. That changes its energy above the hull only where elemental Sn is a competing phase.", "Thorium has no stable isotope, so this crystal is radioactive."], "structure": {"cell": {"a": 3.983, "b": 12.775, "c": 10.323}, "sites": [["Th", "4c", 0, 0.0454, 0.25], ["Th", "8f", 0, 0.3717, 0.0425], ["Sn", "4c", 0, 0.7517, 0.25], ["C", "4a", 0, 0, 0]], "relaxed_in": "r²SCAN", "before_relaxation": {"source": "a calculated one from the Alexandria database", "space_group": "Cmcm", "cell": {"a": 3.878, "b": 12.982, "c": 10.398}, "sites": [["Th", "4c", 0, 0.0403, 0.25], ["Th", "8f", 0, 0.3721, 0.0404], ["Sn", "4c", 0, 0.749, 0.25], ["C", "4a", 0, 0, 0]]}}, "values": {"formation_energy_eV_per_atom": -0.491, "energy_above_hull_meV_per_atom": 30, "cohesive_energy_eV_per_atom": 6.23, "band_gap_eV": 0.0, "states_at_fermi_level_per_eV_per_atom": 0.74, "unenhanced_sommerfeld_coefficient_mJ_per_K2_per_mol_of_atoms": 1.74, "density_g_per_cm3": 10.46, "volume_Å3_per_atom": 26.26, "magnetic_order": "none", "formation_energy_with_spin_orbit_eV_per_atom": -0.505, "band_gap_with_spin_orbit_eV": 0.0, "states_at_fermi_level_with_spin_orbit_per_eV_per_atom": 0.74, "dimensions_of_bonding": 3, "is_polar": false, "nearest_neighbours_Å": {"Th–C": 2.62, "Th–Sn": 3.3}, "neighbours": {"Th1": "2 C at 2.65 Å (155° apart), 3 Sn (2 at 3.30 and 1 at 3.75 Å) and 10 Th (4 at 3.67, 4 at 3.77 and 2 at 3.98 Å)", "Th2": "2 C at 2.62 Å (99° apart), 3 Sn (2 at 3.30 and 1 at 3.41 Å) and 9 Th at 3.39 to 3.98 Å", "Sn": "9 Th (6 at 3.30, 2 at 3.41 and 1 at 3.75 Å)", "C": "6 Th (4 at 2.62 and 2 at 2.65 Å) [CTh₆ octahedron, angles 81 to 99°]"}, "shortest_distances_of_other_pairs_Å": {"Sn–Sn": 3.98}, "lowest_mixture_of_other_formulas": [{"formula": "Th5Sn3C", "space_group": "P6_3/mcm", "share_of_atoms": 0.6, "formation_energy_eV_per_atom": -0.667, "structure_is_by_analogy": true}, {"formula": "Th5C4", "space_group": "C2/m", "share_of_atoms": 0.3, "formation_energy_eV_per_atom": -0.403, "structure_is_from": "our own calculations"}, {"formula": "Th", "share_of_atoms": 0.1}], "energy_above_that_mixture_meV_per_atom": 30}, "notes_on_the_results": {"notes": ["The formation energy is relative to fcc Th, grey Sn and graphite.", "The relaxed crystal is itself among the listed phases, one from Alexandria.", "No lower state came from starting with parallel or opposed spins."]}, "run_times": {"relaxation_and_ground_state": ["The learned potential PET-MAD, first guess at the structure, which DFT may not use (10 atoms): 20 s on 4 vCPUs (AMD EPYC).", "Our DFT code, r²SCAN single point, 12 runs: from 15 s (10 atoms, 144 k-points, light settings) to 79 s (10 atoms, 144 k-points, spin-polarised, light settings) on 4 vCPUs (Intel Xeon), summing to 11 min.", "Our DFT code, r²SCAN relaxation (10 atoms, 180 k-points, 6 steps): 24 s on 4 vCPUs (AMD EPYC 9R45).", "Our DFT code, r²SCAN single point with band energies (10 atoms, 160 k-points, bands at 160 k-points): 26 s on 4 vCPUs (AMD EPYC 9R45).", "Our DFT code, r²SCAN single point with density of states (10 atoms, 96 k-points, 768-point k-mesh for the density of states): 62 s on 4 vCPUs (Intel Xeon Platinum 8259CL).", "Our DFT code, r²SCAN+SOC single point with density of states (10 atoms, 96 k-points, 768-point k-mesh for the density of states): 88 s on 4 vCPUs (Intel Xeon 6975P-C).", "Together these used 58 vCPU-minutes."]}}